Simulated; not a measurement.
{"formula": "CsMg4P3", "space_group": "P4/mmm", "property": "spin–orbit splittings at the band edges", "method": {"name": "r²SCAN with spin–orbit coupling", "program": "dft", "known_error": "In our tests on 11 semiconductors with no atom heavier than tellurium, r²SCAN's split-off energies were typically 5% under the measured ones (in Carrier and Wei, arXiv:cond-mat/0403409), while its gaps are usually too narrow, and its spin splittings have had only one test against measurement (Sakano et al., arXiv:1205.3005)."}, "notes": ["The bands, and so the gap, were made self-consistent with spin–orbit coupling, with no atom moved.", "The crystal has an inversion, which with time reversal keeps every level twofold, so no band's spins are split.", "Coordinates of k are in the reciprocal axes of the conventional cell.", "The remaining notes are on the crystal's structure and ground state.", "The gap in r²SCAN+rVV10 is typically 20 to 30% too narrow, by our tests."], "values": {"r²SCAN_gap_without_the_coupling_eV": 1.72, "r²SCAN_gap_with_the_coupling_eV": 1.72, "valence_top_at": "near k = (0.1, 0.1, 0)", "conduction_bottom_at": "M", "valence_spin_splitting_meV": 0, "valence_spin_splitting_coefficient_α_eV_Å": 0, "conduction_spin_splitting_meV": 0, "conduction_spin_splitting_coefficient_α_eV_Å": 0}, "structure": {"cell": {"a": 4.358, "c": 10.456}, "sites": [["Cs", "1a", 0, 0, 0], ["Mg", "4i", 0, 0.5, 0.3447], ["P", "1b", 0, 0, 0.5], ["P", "2h", 0.5, 0.5, 0.2249]], "relaxed_in": "r²SCAN+rVV10", "starting_structure": "a calculated one, made by putting other elements into a structure from the Materials Project or the Crystallography Open Database and relaxing it with the learned potential PET-OMat"}, "ground_state": {"method": "r²SCAN+rVV10", "program": "dft", "energy_above_hull_meV_per_atom": 0, "magnetic_order": "none"}, "notes_on_the_results": {"notes": ["Without the coupling, neither edge is a threefold level that lies clear of the other bands, so no split-off energy is given."]}, "run_times": {"this_property": ["r²SCAN single point, 2 runs (8 atoms): 4 s (64 k-points) and 12 s (196 k-points) on 4 vCPUs (AMD EPYC).", "r²SCAN single point with band energies, 2 runs (8 atoms, 64 k-points): 4 s (bands at 15 k-points) and 15 s (bands at 41 k-points) on 4 vCPUs.", "r²SCAN+SOC single point with band energies (8 atoms, 64 k-points, with a search for the band edges over many further k-points): 8 s on 16 vCPUs (Intel Xeon).", "Together these used 4.5 vCPU-minutes."]}}